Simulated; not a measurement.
{"formula": "Ca3Ni2In7", "space_group": "Cmmm", "property": "Bader charges", "method": {"name": "r²SCAN, with Bader's analysis of the density", "program": "our DFT code", "known_error": "In our tests on over 100 crystals, our DFT code's and VASP's mean charges of an element differed by 0.01 e in the median, and by about 0.3 e at most, in perchlorates, where our DFT code's match a calculation with all the electrons."}, "notes": ["Sites are numbered by element in the order of the structure's list, and are given only where an element's atoms differ by 0.05 e or more.", "A Bader charge is not an oxidation state: in a salt it's usually smaller, and in an alloy it also counts how the atoms share the space.", "Our own script averages the atoms' charges, and gives any maximum of the density on a bond between two like atoms of a non-metal or metalloid to those atoms.", "Electrons between the atoms, as in an electride, count as an atom's unless the density has a maximum there."], "structure": {"cell": {"a": 4.662, "b": 26.79, "c": 4.63}, "sites": [["Ca", "2a", 0, 0, 0], ["Ca", "4j", 0, 0.3187, 0.5], ["Ni", "4i", 0, 0.1241, 0], ["In", "2c", 0.5, 0, 0.5], ["In", "4i", 0, 0.2176, 0], ["In", "4i", 0, 0.4129, 0], ["In", "4j", 0, 0.0869, 0.5]], "relaxed_in": "r²SCAN", "starting_structure": "a calculated one from the Alexandria database"}, "values": {"mean_charges_e": {"Ca": 1.37, "Ni": -0.75, "In": -0.37}, "charges_of_unlike_sites_e": {"Ca1": 1.3, "Ca2": 1.4, "In1": -0.6, "In2": -0.7, "In3": -0.16, "In4": -0.15}, "mean_basin_volumes_Å3": {"Ca": 15.4, "Ni": 19.1, "In": 29.2}}, "ground_state": {"method": "r²SCAN", "program": "our DFT code", "energy_above_hull_meV_per_atom": 77, "magnetic_order": "none"}, "notes_on_the_results": {"notes": ["The remaining notes are on the crystal's structure and ground state.", "The crystal's relaxation began in space group P2/m with 12 atoms in the primitive cell, and ended within 0.03 Å of the higher symmetry of space group Cmmm."]}, "run_times": {"this_property": ["Our DFT code, r²SCAN single point with Bader charges (12 atoms, 324 k-points): 21 s on 16 vCPUs (AMD EPYC)."]}}